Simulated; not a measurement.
{"formula": "Nb4CuC2S", "space_group": "P-6m2", "property": "electric field gradients and quadrupole couplings", "method": {"name": "r²SCAN", "program": "dft", "known_error": "In our tests on 74 crystals, 83 quadrupole couplings of various elements lay typically 10% from the measured ones, and within 25% four times in five, though small ones can be far off."}, "notes": ["The gradients are for atoms at rest. Vzz is the tensor's principal value of largest size. A coupling is the size of eQVzz/h, for the isotope's tabulated quadrupole moment Q (Stone, IAEA, INDC(NDS)-0833, 2021). A site's number counts its element's sites in the structure's order.", "At Nb1, Nb2, C and S, a coarser mesh of k-points may change the gradient by up to a quarter, or by 0.04 × 10²¹ V/m² where it is small."], "structure": {"cell": {"a": 3.237, "c": 12.152}, "sites": [["Nb", "2g", 0, 0, 0.3549], ["Nb", "2h", "1/3", "2/3", 0.1646], ["Cu", "1a", 0, 0, 0], ["C", "2i", "2/3", "1/3", 0.2545], ["S", "1d", "1/3", "2/3", 0.5]], "relaxed_in": "r²SCAN", "starting_structure": "a calculated one from the Open Quantum Materials Database"}, "values": {"sites": {"Nb1": {"Vzz_1e21_V_per_m2": 0.19, "asymmetry": 0.0, "isotope": "93Nb", "quadrupole_coupling_size_MHz": 1.43, "highest_NQR_line_MHz": 0.239}, "Nb2": {"Vzz_1e21_V_per_m2": 3.24, "asymmetry": 0.0, "isotope": "93Nb", "quadrupole_coupling_size_MHz": 25.0, "highest_NQR_line_MHz": 4.17}, "Cu": {"Vzz_1e21_V_per_m2": -5.05, "asymmetry": 0.0, "Vzz_axis": "along c", "isotope": "63Cu", "quadrupole_coupling_size_MHz": 26.8, "highest_NQR_line_MHz": 13.4}, "C": {"Vzz_1e21_V_per_m2": 0.24, "asymmetry": 0.0}, "S": {"Vzz_1e21_V_per_m2": 3.55, "asymmetry": 0.0, "isotope": "33S", "quadrupole_coupling_size_MHz": 5.95, "highest_NQR_line_MHz": 2.98}}}, "ground_state": {"method": "r²SCAN", "program": "dft", "energy_above_hull_meV_per_atom": 94, "magnetic_order": "none"}, "notes_on_the_results": {"notes": ["By Löwdin's projections, Cu's d orbitals hold 9.66 electrons, and dxy + dx²−y² − (dxz + dyz)/2 − dz² is +0.04, with z along the axis of Vzz. These counts move charge from anions to cations, so they compare only between sites with like neighbours, and to about 0.03 electron. A positive imbalance makes Vzz more positive, but uneven p orbitals, which aren't counted, often outweigh it."]}, "run_times": {"this_property": ["r²SCAN single point with electric field gradients (8 atoms, 4,375 k-points): 20 s on 16 vCPUs (Intel Xeon).", "r²SCAN single point with electric field gradients (8 atoms, 2,400 k-points): 62 s on 4 vCPUs (Intel Xeon).", "r²SCAN single point (8 atoms, 900 k-points): 38 s on 4 vCPUs (Intel Xeon).", "Together these used 12 vCPU-minutes."]}}